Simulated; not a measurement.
{"formula": "KAgBr4", "space_group": "C2/c", "property": "orbital make-up of the electronic states", "method": {"name": "r²SCAN+rVV10, with Löwdin's projections of the states", "program": "our DFT code", "known_error": "In our tests on 61 crystals, our DFT code and VASP agreed within 0.05 eV on a centre and 1 point on a share nine times in ten, but another choice of orbitals often changes a share by 10 to 60% of itself, and typically moves a centre by 0.1 eV, or by 0.3 for an early metal's d and 0.7 for a metal's p."}, "notes": ["Our DFT code projects the states on free atoms' orbitals, made orthogonal by Löwdin's method, and our own script averages over energy, so counts and shares are approximate.", "A shell's centre is the mean energy of the middle 80% of its filled states, over all its element's atoms, and its marks are the means around their 10% and 90% points. Its count includes its share of the bonds, so a formally empty shell has one too.", "Energies are from the valence-band top, and states are counted down to −12 eV, or −17 for K 3p and Br 4p. A shell may have gaps between its marks, so its centre is a mean and needn't be a level. Weight in a distant band can pull a mark far out, and the centre too.", "The shares of the highest filled and the lowest empty state are means over any states that are degenerate with them. Those within 0.3 eV can differ, since a flatter band nearby can outweigh that state.", "The rest of the states lies in shells that aren't named, such as most elements' outer s, or in no orbital, as between the atoms. Most metals' empty p shells aren't projected on, so their neighbours' counts and shares take in part of that weight.", "These states are calculated without spin–orbit coupling, which would split Br 4p."], "caution": "The crystal's structure or ground state is in some doubt; see the notes after the results.", "structure": {"cell": {"a": 13.133, "b": 5.808, "c": 9.894, "beta": 102.32}, "sites": [["K", "4e", 0, 0.2604, 0.25], ["Ag", "4c", 0.25, 0.25, 0], ["Br", "8f", 0.059, 0.2437, 0.9322], ["Br", "8f", 0.2395, 0.4211, 0.6588]], "relaxed_in": "r²SCAN+rVV10", "starting_structure": "a calculated one, made by putting other elements into a structure from the Materials Project or the Crystallography Open Database and relaxing it with the learned potential PET-OMat"}, "values": {"filled_shells": {"K 3p": {"electrons_per_atom": 6.0, "centre_eV": -12.01, "lower_mark_eV": -12.0, "upper_mark_eV": -12.0}, "Ag 4d": {"electrons_per_atom": 9.4, "centre_eV": -4.08, "lower_mark_eV": -5.1, "upper_mark_eV": -2.1}, "Br 4p": {"electrons_per_atom": 5.4, "centre_eV": -1.42, "lower_mark_eV": -3.7, "upper_mark_eV": -0.3}}, "shares_within_0.3_eV_of_the_valence_band_top_percent": {"Br 4p": 97, "Ag 4d": 2, "the rest": 1}, "shares_within_0.3_eV_of_the_conduction_band_bottom_percent": {"Br 4p": 78, "Ag 4d": 20, "the rest": 2}, "shares_of_the_highest_filled_state_percent": {"Br 4p": 97, "Ag 4d": 3, "the rest": 1}, "shares_of_the_lowest_empty_state_percent": {"Br 4p": 77, "Ag 4d": 21, "the rest": 2}}, "ground_state": {"method": "r²SCAN+rVV10", "program": "our DFT code", "energy_above_hull_meV_per_atom": 53, "magnetic_order": "none"}, "notes_on_the_results": {"notes": ["The highest energy at which K 3p holds most of the states is −11.95 eV, and the next band begins 6.75 eV above that.", "The remaining notes are on the crystal's structure and ground state.", "Another structure of this formula, one built by analogy with a form of KAuBr₄, in space group P2_1/c, lies 7 meV per atom below the crystal.", "At its size, the gap in r²SCAN+rVV10 is typically 20 to 40% too narrow, by our tests, and can be under half the real one."]}, "run_times": {"this_property": ["Our DFT code, r²SCAN+rVV10 single point with density of states (12 atoms, 108 k-points, 726-point k-mesh for the density of states): 75 s on 16 vCPUs (Intel Xeon)."]}}